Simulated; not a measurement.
{"title": "Al(CH₃)₃(g) → Al(CH₃)₂* + CH₃*, at two bonded surface atoms (bare Ga and bare N) on GaN(11-20)", "sort": "dissociative adsorption", "process": "epitaxy on GaN from the vapour, or its doping, pretreatment or contamination", "equation": "Al(CH₃)₃(g) → Al(CH₃)₂* + CH₃*", "surface": "GaN(11-20): the unreconstructed a-plane. It is clean. The site is two bonded surface atoms (Ga and N), which are bare. In the equation, * marks a group on the surface.", "molecules": ["trimethylaluminium"], "series": [{"series": "dissociative adsorption, as the face changes (reaction: Al(CH₃)₃(g) → Al(CH₃)₂* + CH₃*; crystal: GaN; cover of the other sites: none)", "what_changes": "the face", "here": "(11-20), at two bonded surface atoms (bare Ga and bare N)"}, {"series": "dissociative adsorption, as the reaction changes (crystal: GaN; face: (11-20); cover of the other sites: none; at two bonded surface atoms (bare Ga and bare N))", "what_changes": "the reaction", "here": "Al(CH₃)₃(g) → Al(CH₃)₂* + CH₃*"}, {"series": "dissociative adsorption, as the crystal changes (reaction: Al(CH₃)₃(g) → Al(CH₃)₂* + CH₃*; face: (11-20); cover of the other sites: none; site: two bonded surface atoms)", "what_changes": "the crystal", "here": "GaN, at two bonded surface atoms (bare Ga and bare N)"}], "method": {"slab": "The slab has 5 atomic layers, and was built at the bulk's r²SCAN+rVV10 lattice constants. Its lowest layer is held, as is the underside's ending of H. The top's reconstruction and cover were chosen, and weren't tested against others. For this record DFT relaxed all but the 32 held atoms of the slab's 96 (Ga₄₀N₄₀H₁₆), in a periodic cell of 11.01 by 10.35 Å at 90° (1.14 nm²) that is 25 Å high.", "dft": "Plane-wave PAW DFT in our DFT code, with a cutoff of 510 eV (around which the plane waves fade out), a 2×2 mesh of k-points shifted from Γ by 0.5 and 0.5 of a step, Gaussian smearing of 0.02 eV and a dipole correction. Each gas is one molecule in a box, at the same cutoff. Structures were converged on r²SCAN+rVV10's own forces, to 0.03 eV/Å unless a doubt says otherwise, by our optimiser, in which a learned potential only chooses the next point. Each energy is then a single point with a search for lower electronic states, magnetic ones included. The values in HSE06-D3(BJ), rev-vdW-DF2, RPBE and ωB97M-V are such single points on r²SCAN+rVV10's structures, and not those methods' own minima or saddles. RPBE has no dispersion term, so can put a state that dispersion binds, as it does a large adsorbed molecule, far too high.", "search": "Paths were searched with the potential PET-MAD (PET-MAD-S 1.6, learned from r²SCAN without spin), with D3(BJ) added. From 2 choices of reacting atoms it relaxed 104 poses with the bonds half made, tried to climb from 14 of them to saddles, and drove the bonds from 10 other starts, and found 7 paths, repeats included. The choices were of these sorts: Al(CH₃)₂ goes to the Ga atom and CH₃ to the N atom; Al(CH₃)₂ goes to the N atom and CH₃ to the Ga atom. 3 of the lowest paths were then tried in DFT. The record gives one that runs downhill from the gas if there is one, and otherwise the lowest, preferring those without side reactions. A lower path, or another reaction altogether, may exist. Any barrier between the gas and the path's start wasn't searched for in DFT.", "zero_point_terms": "They are harmonic, from the vibrations of 19 atoms at and around the reacting bonds, with all the others held. Each is for r²SCAN+rVV10's own states, and needn't suit a method whose value is between others.", "warnings": "The optimiser's points go through the program's interface for dynamics, which can warn of a trajectory's energy whenever the search jumps to an unrelated structure. A real change of electronic state at a given structure shows against its single point, and is then listed as a doubt."}, "known_errors": ["This sort of step missed our check against measurements. Against 3 measured activation energies of hydrides' and HCl's sticking on Si(001) and Ge(001), with zero-point terms added and the lowest of our mechanisms for each, r²SCAN+rVV10 was off by 0.33 eV on average (98% of their mean size), and too low in each. On the same structures the error was 0.26 eV (77%) in HSE06-D3(BJ), 0.21 eV (62%) in rev-vdW-DF2, 0.19 eV (57%) in RPBE. An apparent activation energy of sticking is only a rough measure of the saddle's energy from the gas.", "In 94 random steps of this kind, a second search with two to four times the tries found a path more than 0.1 eV lower, or one with no barrier, in 6, where barriers averaged 1.0 eV. Six slower ones hadn't ended, and neither search can find a mechanism that wasn't among its routes.", "On our structures, mostly of non-metals, VASP's single points repeated 133 of r²SCAN+rVV10's barriers to 0.008 eV on average (1% of their mean size), and 159 reaction energies to 0.012 eV (1%). A finer k-mesh moved such values by under 0.01 eV on average (under 1%), and by 0.17 eV at most.", "Energies are electronic ones, extrapolated to no smearing, with no zero-point, thermal or entropy terms and no spin–orbit coupling. They hold for this slab and coverage, and the slab's size wasn't varied for this case."], "doubts": ["Some of these results are doubtful; see the notes after them."], "reacting_bonds": {"site_and_mechanism": "Al(CH₃)₂ goes to the N atom and CH₃ to the Ga atom", "bonds_to_form": ["Al97–N7", "C98–Ga10"], "bonds_to_break": ["Al97–C98"]}, "outcome": "No saddle was found, and the barrier is unknown. The atoms were dragged into the product's bonding, and fell out of it when they were let go.", "values": [{"quantity": "barrier", "definition": "No saddle was found, in r²SCAN+rVV10. The other methods didn't test that.", "eV": null}, {"quantity": "adsorption energy", "definition": "The energy of the path's start less that of the reactants apart. It's negative where the gas binds, before it reacts. Only places near the reacting sites were searched.", "eV": {"r²SCAN+rVV10": -2.74, "HSE06-D3(BJ)": -2.89, "rev-vdW-DF2": -2.31, "RPBE": -1.1, "ωB97M-V": -2.77}, "agreement": "The slab's 4 methods with dispersion agree on the sign, and span 0.58 eV, or 21% of r²SCAN+rVV10's value. RPBE, without dispersion, has the same sign as r²SCAN+rVV10.", "zero_point_term_to_add_eV": {"r²SCAN+rVV10": 0.09}}, {"quantity": "reaction energy to the lowest product found", "definition": "The same equation's energy, to the lowest product of a separate search over sites and conformers, which a learned potential proposed and DFT relaxed. No path to that product was calculated. This case's series take this value. Its route or site, before it relaxed: Al(CH₃)₂ goes to the N atom and CH₃ to the Ga atom. In it N7 is bonded to Al97, Ga5, Ga25 and Ga10; Ga10 is bonded to N12, N24, C98 and N7; Al97 is bonded to N7, C102 and C106; C98 is bonded to H100, H101, H99 and Ga10.", "eV": {"r²SCAN+rVV10": -2.49, "HSE06-D3(BJ)": -2.63, "rev-vdW-DF2": -2.13, "RPBE": -1.02, "ωB97M-V": -2.57}, "agreement": "The slab's 4 methods with dispersion agree on the sign, and span 0.50 eV, or 20% of r²SCAN+rVV10's value. RPBE, without dispersion, has the same sign as r²SCAN+rVV10."}], "states": {"about": "All of these are r²SCAN+rVV10's, unless a key names another method. An atom's number is its place in the cell, and a bonded neighbour is any atom within about 1.3 times the sum of the covalent radii, which at a saddle can be a mere contact. Energies count from the surface before the step, with any arriving gas far away. A slab's gap and edges are those of the whole thin slab at its k-points, surface states and underside included, so they aren't the material's own. Those points omit Γ, so they can overstate even the slab's gap, and serve only to compare states. Where a molecule has no bound empty level, its LUMO is a state of its box. The dipole is the whole cell's, and is positive where its positive end is on top.", "in_order": [{"state": "the surface before the step", "is": "a minimum", "bonded_neighbours_Å": {"N7": "Ga5 1.83, Ga10 1.85, Ga25 1.92", "Ga10": "N12 1.83, N7 1.85, N24 1.92"}, "bader_charges_e": {"N7": -1.58, "Ga10": 1.57}, "gap_eV": {"r²SCAN+rVV10": 3.13, "HSE06-D3(BJ)": 3.98}, "band_edges_from_the_vacuum_eV": {"r²SCAN+rVV10": {"highest_filled": -6.19, "lowest_empty": -3.05}, "HSE06-D3(BJ)": {"highest_filled": -6.61, "lowest_empty": -2.63}}, "dipole_e_Å": 0.05}, {"state": "the arriving gas", "is": "a molecule of AlC₃H₉", "lengths_Å": {"Al97–C98": 1.95}, "bonded_neighbours_Å": {"Al97": "C106 1.95, C102 1.95, C98 1.95", "C98": "H100 1.09, H101 1.09, H99 1.10, Al97 1.95"}, "bader_charges_e": {"Al97": 2.35, "C98": -0.75}, "homo_lumo_gap_eV": {"r²SCAN+rVV10": 5.76, "HSE06-D3(BJ)": 6.41}}, {"state": "the path's start", "is": "a minimum", "energy_eV": -2.74, "lengths_Å": {"Al97–N7": 1.88, "C98–Ga10": 3.44, "Al97–C98": 1.95}, "bonded_neighbours_Å": {"N7": "Ga10 1.87, Ga25 1.95, Ga5 1.98, Al97 1.88", "Ga10": "N12 1.83, N7 1.87, N24 1.89", "Al97": "N7 1.88, C98 1.95, C106 1.97, C102 2.27", "C98": "H99 1.09, H101 1.10, H100 1.10, Al97 1.95"}, "bader_charges_e": {"N7": -1.87, "Ga10": 1.59, "Al97": 2.42, "C98": -0.75, "sum over the atoms from the gas": 0.3}, "gap_eV": {"r²SCAN+rVV10": 3.14, "HSE06-D3(BJ)": 4.01}, "dipole_e_Å": 0.25, "other_bonds_since_the_reactants": "Ga5–C102 formed"}, {"state": "the path's end", "is": "no minimum, but the point to which the atoms were dragged", "energy_eV": -2.4, "lengths_Å": {"Al97–N7": 1.81, "C98–Ga10": 2.03, "Al97–C98": 2.62}, "other_bonds_since_the_reactants": "Ga5–C102 formed"}]}, "structures": {"about": "Positions in Å of the reacting groups and the atoms that hold them, with the vacuum along +z. The slab is periodic in its plane, so two bonded atoms may be printed a cell apart. The minima and saddles are r²SCAN+rVV10's.", "the path's start": "Ga5 4.66 2.56 13.67; N7 4.59 4.54 13.66; Ga10 6.28 5.32 13.42; N12 6.44 7.12 13.64; N24 7.33 4.55 12.05; Ga25 3.64 5.19 12.09; Al97 3.99 4.40 15.44; C98 5.38 4.92 16.71; H99 5.12 4.70 17.75; H100 6.33 4.40 16.51; H101 5.59 6.00 16.66; C102 3.77 2.14 15.49; H103 4.16 2.41 16.49; H104 2.68 2.12 15.50; H105 4.10 1.10 15.40; C106 2.09 4.80 15.73; H107 1.51 4.10 15.08; H108 1.72 4.55 16.73; H109 1.83 5.85 15.56"}, "notes_on_the_results": {"doubts": ["Another proposed path, which might be lower, came to nothing in DFT. The path has a hump, at which no saddle was found."]}, "run_times": ["relaxations with the learned potential PET-MAD and D3(BJ) (96 atoms): 20 s on 8 vCPUs (Intel Xeon).", "search for the step's paths with the learned potential PET-MAD and D3(BJ) (109 atoms): 2,249 s on 16 vCPUs (Intel Xeon).", "r²SCAN+rVV10 relaxation in our DFT code, with the learned potential PET-MAD choosing the steps, 7 runs (96 to 109 atoms): 49 to 475 s each on 16 vCPUs (AMD EPYC, Intel Xeon).", "r²SCAN+rVV10 single point in our DFT code, with a search for lower electronic states, 9 runs (96 to 109 atoms): 108 to 222 s each on 16 vCPUs (AMD EPYC, AMD EPYC 9755, Intel Xeon, Intel Xeon 6975P-C).", "r²SCAN+rVV10 relaxation of a molecule in our DFT code, with the learned potential PET-MAD choosing the steps (13 atoms): 23 s on 8 vCPUs (AMD EPYC).", "r²SCAN+rVV10 single point of a molecule in our DFT code, with a search for lower electronic states (13 atoms): 24 s on 8 vCPUs (AMD EPYC).", "r²SCAN+rVV10 search for saddles and their ends in our DFT code, with the learned potential PET-MAD choosing the steps (109 atoms): 5,479 s on 16 vCPUs (AMD EPYC).", "rev-vdW-DF2 single point of a molecule in our DFT code, with a search for lower electronic states (13 atoms): 16 s on 8 vCPUs (AMD EPYC).", "RPBE single point of a molecule in our DFT code, with a search for lower electronic states (13 atoms): 10 s on 8 vCPUs (AMD EPYC).", "HSE06-D3(BJ) single point of a molecule in our DFT code, with a search for lower electronic states (13 atoms): 24 s on 8 vCPUs (AMD EPYC).", "ωB97M-V single point of a molecule in our DFT code, with a search for lower electronic states (13 atoms): 51 s on 8 vCPUs (AMD EPYC).", "rev-vdW-DF2 single point in our DFT code, with a search for lower electronic states, 3 runs (96 to 109 atoms): 62 to 148 s each on 16 vCPUs (AMD EPYC, AMD EPYC 9755).", "RPBE single point in our DFT code, with a search for lower electronic states, 3 runs (96 to 109 atoms): 54 to 109 s each on 16 vCPUs (AMD EPYC, AMD EPYC 9755, Intel Xeon).", "HSE06-D3(BJ) single point in our DFT code, with a search for lower electronic states (96 atoms): 21 s on one H100.", "ωB97M-V single point in our DFT code, with a search for lower electronic states (96 atoms): 49 s on one H200.", "HSE06-D3(BJ) single point in our DFT code, with a search for lower electronic states, 2 runs (109 atoms): 813 to 1,440 s each on 16 vCPUs (Intel Xeon).", "ωB97M-V single point in our DFT code, with a search for lower electronic states, 2 runs (109 atoms): 2,563 to 2,603 s each on 16 vCPUs (AMD EPYC, Intel Xeon).", "r²SCAN+rVV10 force constants by finite differences in our DFT code (13 atoms): 209 s on 8 vCPUs (AMD EPYC).", "r²SCAN+rVV10 force constants by finite differences in our DFT code, 2 runs (96 to 109 atoms): 508 to 1,983 s each on 16 vCPUs (AMD EPYC, Intel Xeon).", "search for the lowest product with the learned potential PET-MAD and D3(BJ) (109 atoms): 270 s on 16 vCPUs (Intel Xeon)."]}